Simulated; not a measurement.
{"formula": "La4O4Se3", "space_group": "Amm2", "property": "surface energy and band edges", "of": {"face": "(1 0 0)", "terminations": ["LaOSe, with LaO at 2.06 Å beneath it as cut", "LaO, with Se at 0.98 Å beneath it as cut"]}, "method": {"name": "r²SCAN on a slab", "program": "dft"}, "notes": ["The cut breaks 7.4 La–O (2.40 to 2.41 Å), 7.4 La–Se (3.34 Å) and 3.7 Se–Se (3.10 Å) bonds per nm², for the two new faces together.", "The slab's two sides differ, so its energy and stress are their means, and any pair of numbers is in the order of the terminations.", "The slab is bare and stoichiometric. A learned potential (PET-OMat) chose its cut.", "The remaining notes are on the crystal's structure and ground state.", "The gap in r²SCAN is typically 20 to 30% too narrow, by our tests."], "caution": "Some of these results are doubtful; see the notes after them.", "values": {"mean_surface_energy_J_per_m2": null, "ionisation_energy_eV": null, "electron_affinity_eV": null}, "structure": {"cell": {"a": 8.57, "b": 4.107, "c": 13.242}, "sites": [["La", "2a", 0, 0, 0], ["La", "2b", 0.5, 0, 0.0174], ["La", "4c", 0.2368, 0, 0.6844], ["O", "2a", 0, 0, 0.5864], ["O", "2b", 0.5, 0, 0.6148], ["O", "4c", 0.2439, 0, 0.0892], ["Se", "2a", 0, 0, 0.3105], ["Se", "4c", 0.3549, 0, 0.3568]], "relaxed_in": "r²SCAN", "starting_structure": "a measured one from the Crystallography Open Database", "slab": {"atoms": 33, "thickness_A": 25.7, "surface_cell": {"a": 4.11, "b": 6.93, "gamma": 72.8}}}, "ground_state": {"method": "r²SCAN", "program": "dft", "energy_above_hull_meV_per_atom": 0, "magnetic_order": "none"}, "notes_on_the_results": {"notes": ["As cut, the slab has an electric field inside, from a polar cut or from charge that passes between its sides, and it wasn't relaxed. Another termination of this face needn't have one. Such a field tilts a slab's levels, and makes its energy depend on its thickness. So its figures are unreliable, and none is given as a value."], "on_the_method": {"known_error": "None applies, since it gives no value."}}, "run_times": {"this_property": ["The learned potential PET-OMat, first guess at the structure, which DFT may not use (11 atoms): 9 s on 4 vCPUs (Intel Xeon).", "The learned potential PET-OMat, screening and relaxations of candidate slabs, 4 runs (at most 128 atoms): from 69 s (1 face) to 2.8 min (13 faces) on 16 vCPUs, summing to 6.6 min.", "r²SCAN single point, 19 runs: from 27 s (33 atoms, 15 k-points, cell with vacuum) to 17 min (110 atoms, 28 k-points, cell with vacuum) on 16 vCPUs (AMD EPYC), summing to 47 min.", "r²SCAN single point, 10 runs: from 14 s (11 atoms, 45 k-points) to 60 s (55 atoms, 2 k-points, cell with vacuum) on 4 vCPUs (AMD EPYC), summing to 5.5 min.", "r²SCAN relaxation in a fixed cell, 4 runs (cell with vacuum): from 50 s (44 atoms, 8 k-points, 6 steps) to 2.2 min (66 atoms, 8 k-points, 9 steps) on 16 vCPUs (AMD EPYC), summing to 6.1 min.", "r²SCAN single point with band energies, 2 runs (cell with vacuum): 3.3 min (66 atoms, 10 k-points, bands at 21 k-points) and 4.1 min (88 atoms, 6 k-points, bands at 14 k-points) on 16 vCPUs (AMD EPYC).", "r²SCAN single point with band energies, 2 runs (11 atoms, bands at 1 k-point): 13 s (48 k-points) and 13 s (45 k-points) on 4 vCPUs (AMD EPYC).", "HSE06 single point with band energies (11 atoms, 48 k-points, bands at 2 k-points): 33 s on 16 vCPUs (AMD EPYC).", "HSE06 single point, 2 runs (cell with vacuum): 22 min (44 atoms, 3 k-points) and 27 min (55 atoms, 2 k-points) on 16 vCPUs (AMD EPYC).", "Together these used 31 vCPU-hours.", "These runs were for 7 cuts of its faces together."]}}